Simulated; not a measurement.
{"formula": "ZnNiMnO4", "space_group": "P4_122", "property": "effective masses", "method": {"name": "r²SCAN+U without spin–orbit coupling or phonons, as the bare bands' conductivity masses, averaged over each edge's carriers at 300 K", "program": "The DFT code and BoltzTraP2 26.3.1", "known_error": "We have no test on magnets, whose masses depend strongly on the functional and the U."}, "notes": ["A carrier's mass is the harmonic mean over directions.", "The distance to the next band is the least at one k-point, among the states within 0.1 eV of the edge.", "A density-of-states mass is that of one band with both spins which would hold as many carriers.", "The moments are held in their order, which a real crystal may have lost at 300 K. Another order, even of nearly the same energy, can halve or double a heavy mass.", "Values are capped at 50 mₑ. A heavier mass is only rough, and the interpolation's noise can make it far too light.", "These masses can depend strongly on the U, and with the same U two codes differed by a quarter in one of our tests. Real carriers in such a crystal may hop as small polarons, which are left out.", "The remaining notes are on the crystal's structure and ground state.", "In our tests on oxides, the gap in r²SCAN with a U missed measured ones by 0.5 eV on average, and was about as often too wide as too narrow.", "r²SCAN+U can choose the wrong magnetic order, or give one to a crystal that really has none."], "caution": "Some of these results are doubtful; see the notes after them.", "values": {"electron_mass_mₑ": 1.8, "electron_masses_by_direction_mₑ": {"in the ab plane": 1.5, "along c": 3.3}, "electron_density_of_states_mass_mₑ": 1.1, "effective_density_of_conduction_states_at_300_K_per_cm3": 3e+19, "conduction_bottom_at": "M", "distance_to_the_next_conduction_band_of_its_spin_eV": 0.0, "distance_to_the_conduction_bottom_of_the_other_spin_eV": 0.85, "hole_mass_mₑ": 1.9, "hole_masses_by_direction_mₑ": {"in the ab plane": 1.3, "along c": "over 50"}, "hole_density_of_states_mass_mₑ": 3.2, "effective_density_of_valence_states_at_300_K_per_cm3": 1.5e+20, "valence_top_at": "Γ", "distance_to_the_next_valence_band_of_its_spin_eV": 0.0, "distance_to_the_valence_top_of_the_other_spin_eV": 0.55}, "structure": {"cell": {"a": 5.874, "c": 8.223}, "sites": [["Zn", "4c", 0.2476, 0.2476, 0.375], ["Ni", "4a", 0, 0.252, 0], ["Mn", "4b", 0.5, 0.25, 0], ["O", "8d", 0.0319, 0.2674, 0.7514], ["O", "8d", 0.2658, 0.4833, 0.9819]], "relaxed_in": "r²SCAN+U (U = 2.4 eV on Ni and 1.7 eV on Mn)", "starting_structure": "a guess, made by putting other elements into another crystal's structure, and relaxing or resizing it with learned potentials"}, "ground_state": {"method": "r²SCAN+U", "program": "dft", "energy_above_hull_meV_per_atom": 0, "magnetic_order": "ferrimagnetic"}, "notes_on_the_results": {"notes": ["Holes, whose edge lies at Γ: 1.30 mₑ in the ab plane and 61 along c, with a harmonic mean of 1.93. Their density-of-states mass, that of one band with both spins which would hold as many carriers as all their valleys do, is 3.25 mₑ. At the edge's own wavevector, the next band of its spin lies 0.02 eV lower. Among the states within 0.1 eV of the edge, that vertical distance falls to zero. The other spin's edge lies about 0.55 eV lower.", "The gap of these bands, 1.42 eV, is well under HSE06's, 2.48, but HSE06 can overstate the gaps of such compounds, so either may be the nearer."]}, "run_times": {"this_property": ["r²SCAN+U single point with band energies, 7 runs (28 atoms, 150 k-points, spin-polarised): from 19 s (bands at 30 k-points) to 1.9 min (bands at 160 k-points) on 16 vCPUs (AMD EPYC), summing to 9.8 min.", "BoltzTraP2, band interpolation and Boltzmann transport (28 atoms, 10 bands, 304 irreducible k-points): 5 s on 4 vCPUs (AMD EPYC).", "Together these used 2.6 vCPU-hours."]}}